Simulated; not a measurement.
{"formula": "BeGeN2", "space_group": "Pna2_1", "property": "quasiparticle band gap", "method": {"name": "G₀W₀ from r²SCAN, without phonons or spin–orbit coupling, but for the values that name the coupling", "program": "dft", "known_error": "In our tests on 44 semiconductors without heavy atoms, none an oxide, G₀W₀ from r²SCAN missed the measured band gap by 0.15 eV on average, and was more often too wide."}, "notes": ["For the gap with spin–orbit coupling, each band edge is moved as the coupling moves it in r²SCAN.", "Excitons absorb light below this gap: by some tens of meV in a covalent semiconductor, by up to several tenths of an eV in an oxide, and by 1 to 4 eV where molecular ions or separate groups, such as NO₂⁻ or VO₄³⁻, hold them.", "The DFT code gives the quasiparticle levels, and our own scripts extrapolate them in plane waves and k-points and interpolate them onto a denser mesh of k-points."], "values": {"band_gap_eV": 5.53, "gap_type": "direct", "valence_top_at": "Γ", "conduction_bottom_at": "Γ", "least_direct_gap_eV": 5.53, "numerical_error_eV": 0.06, "quasiparticle_weight_at_valence_top": 0.8, "quasiparticle_weight_at_conduction_bottom": 0.82, "gap_between_the_same_states_in_r²SCAN_eV": 4.14, "gap_between_the_same_states_with_bare_exchange_eV": 12.5, "band_gap_with_spin_orbit_eV": 5.53, "least_direct_gap_with_spin_orbit_eV": 5.53}, "measured": ["Measured on BeGeN2 (Pmc21): band gap 4.9 eV (powder, diffuse reflectance)."], "structure": {"cell": {"a": 5.144, "b": 5.906, "c": 4.838}, "sites": [["Be", "4a", 0.0803, 0.1251, 0], ["Ge", "4a", 0.09, 0.6246, -0.0002], ["N", "4a", 0.0739, 0.1171, 0.366], ["N", "4a", 0.0892, 0.6326, 0.3856]], "relaxed_in": "r²SCAN", "starting_structure": "a calculated one from the Materials Project"}, "ground_state": {"method": "r²SCAN", "program": "dft", "energy_above_hull_meV_per_atom": 0, "band_gap_eV": 4.14, "magnetic_order": "none"}, "notes_on_the_results": {"notes": ["On 54 k-points, with the screening and the empty bands cut off at 100 eV, G₀W₀'s gap is an unconverged 5.39 eV. Extrapolating the mesh, from 27 and 54 points, changes that by −0.01 eV. Extrapolating the basis, by runs with harder PAW files and cutoffs of up to 260 eV on a coarser mesh, and by a remainder that is fitted to higher cutoffs in small cells, changes it by +0.15 eV. The numerical error is about ±0.06 eV, mostly from the basis.", "Spin–orbit coupling changes r²SCAN's gap by under 0.02 eV."]}, "run_times": {"this_property": ["G₀W₀@r²SCAN quasiparticle energies with their ground state, 5 runs (16 atoms): from 9 s (4 k-points, 386 bands, 100 eV screening cutoff) to 67 s (4 k-points, 1,455 bands, 260 eV screening cutoff) on 4 vCPUs (AMD EPYC), summing to 2.6 min.", "G₀W₀@r²SCAN quasiparticle energies with their ground state (16 atoms, 54 k-points, 386 bands, 100 eV screening cutoff): 25 s on 16 vCPUs (Intel Xeon).", "r²SCAN single point with band energies (16 atoms, 72 k-points, bands at 14 k-points): 12 s on 4 vCPUs (Intel Xeon 6975P-C).", "r²SCAN+SOC single point with band energies (16 atoms, 72 k-points, with a search for the band edges over many further k-points): 9 s on 16 vCPUs (AMD EPYC).", "Together these used 20 vCPU-minutes."]}}